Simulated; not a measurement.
{"formula": "SiTeCl", "space_group": "C2/m", "property": "relaxed structure and formation energy", "method": {"name": "r²SCAN+rVV10", "program": "dft", "known_error": "On crystals of molecules or chains in our tests, it missed measured formation enthalpies by 0.07 eV per atom and volumes by 3% on average. Its competing phases and elements may have used any of our builds. Put on one zero, their energies agreed within 0.13 meV per atom in nine of ten, but about one magnetic run in fifty ended in another state."}, "notes": ["A learned potential took the relaxation's first steps, and DFT finished it. No distortion of lower symmetry was looked for, except any that an order of spins or orbitals brings, so the crystal may be unstable against one.", "The values with spin–orbit coupling rest on a further run, with no atom moved. All the others leave it out.", "The hull is built from a list of measured and predicted phases of these elements, in the same method. Most of those were relaxed by a learned potential and then loosely by DFT, which in a few left the potential's cell as it was.", "The formation energy is relative to diamond Si, trigonal Te and Cl₂ molecules.", "Our list of phases has no other structure of this formula, so none was compared.", "The gap in r²SCAN+rVV10 is typically 20 to 30% too narrow, by our tests."], "caution": "Some of these results are doubtful; see the notes after them.", "structure": {"cell": {"a": 16.649, "b": 3.804, "c": 6.65, "beta": 118.86}, "sites": [["Si", "4i", 0.0771, 0, 0.139], ["Te", "4i", 0.3838, 0, 0.5837], ["Cl", "4i", 0.1517, 0, 0.9658]], "relaxed_in": "r²SCAN+rVV10", "before_relaxation": {"source": "a calculated one from the Alexandria database", "space_group": "C2/m", "cell": {"a": 17.402, "b": 3.856, "c": 7.342, "beta": 114.11}, "sites": [["Si", "4i", 0.0729, 0, 0.0998], ["Te", "4i", 0.3833, 0, 0.6548], ["Cl", "4i", 0.1338, 0, 0.9098]]}}, "values": {"formation_energy_eV_per_atom": -0.636, "energy_above_hull_meV_per_atom": 43, "cohesive_energy_eV_per_atom": 3.51, "band_gap_eV": 1.68, "gap_is_direct": false, "least_direct_gap_eV": 2.08, "density_g_per_cm3": 3.44, "volume_Å3_per_atom": 30.74, "magnetic_order": "none", "formation_energy_with_spin_orbit_eV_per_atom": -0.632, "band_gap_with_spin_orbit_eV": 1.65, "least_direct_gap_with_spin_orbit_eV": 2.1, "dimensions_of_bonding": 1, "is_polar": false, "nearest_neighbours_Å": {"Si–Cl": 2.06, "Si–Te": 2.51}, "neighbours": {"Si": "1 Cl at 2.06 Å, 1 Si at 2.33 Å and 2 Te at 2.51 Å [SiClTe₂, with angles of 99 and 113°]", "Te": "2 Si at 2.51 Å (99° apart)", "Cl": "1 Si at 2.06 Å"}, "lowest_mixture_of_other_formulas": [{"formula": "Si2Te3", "space_group": "P1", "share_of_atoms": 0.556, "formation_energy_eV_per_atom": -0.097, "structure_is_from": "our own calculations"}, {"formula": "SiCl4", "space_group": "P2_1/c", "share_of_atoms": 0.417, "formation_energy_eV_per_atom": -1.5, "structure_is_from": "the Materials Project"}, {"formula": "Si", "share_of_atoms": 0.028}], "energy_above_that_mixture_meV_per_atom": 43}, "notes_on_the_results": {"notes": ["The crystal's relaxation moved far from the starting structure.", "Through its 2 Te and 1 Cl, Si shares corners with 2 Si (Si–Te–Si 99°).", "The strongest bonds, judged by their lengths, form chains, and the shortest contact between those is Cl–Cl at 3.62 Å.", "No moments survive from a start with parallel spins.", "The band gap is indirect, from the zone-boundary point k = (0, 0, 0.5) to a point near k = (1, 0.49, −0.5). The least direct gap lies at a point near k = (0.02, 0.49, −0.5). Here k is in the reciprocal axes of the conventional cell."]}, "run_times": {"relaxation_and_ground_state": ["The learned potential PET-MAD, first guess at the structure, which DFT may not use (6 atoms): 12 s on 4 vCPUs (AMD EPYC).", "r²SCAN+rVV10 single point, 2 runs (6 atoms): 9 s (36 k-points) and 10 s (48 k-points, spin-polarised) on 4 vCPUs (Intel Xeon).", "r²SCAN+rVV10 relaxation, 2 runs (6 atoms, 48 k-points): 13 s (2 steps) and 25 s (10 steps) on 4 vCPUs (Intel Xeon).", "r²SCAN+rVV10 relaxation (6 atoms, 200 k-points, 6 steps): 10 s on 16 vCPUs (Intel Xeon).", "r²SCAN+rVV10 single point with band energies, 3 runs (6 atoms, 48 k-points): from 9 s (bands at 41 k-points) to 22 s (bands at 116 k-points) on 4 vCPUs (Intel Xeon), summing to 44 s.", "r²SCAN+rVV10+SOC single point with band energies (6 atoms, 36 k-points, bands at 13 k-points): 5 s on 16 vCPUs (Intel Xeon).", "Together these used 12 vCPU-minutes."]}}